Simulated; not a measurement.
{"formula": "Ba2CaWO6", "space_group": "Fm-3m", "property": "lattice thermal conductivity", "of": {"temperature_K": 300}, "method": {"name": "harmonic phonons by finite displacements in r²SCAN", "program": "Our DFT code for the forces and phonopy 4.13 for the interpolation, with our own scripts for the force constants and sums", "known_error": "In our tests of r²SCAN, 11 of 136 crystals with a measured structure had an imaginary mode, and in 7 crystals whose lowest mode was at 20i to 73i cm⁻¹, VASP's lay within 9 cm⁻¹ of it."}, "notes": ["The values leave out spin–orbit coupling.", "The remaining notes are on the crystal's structure and ground state.", "In a wide-gap oxide of Ti, V, Nb, Ta, Mo or W, the gap in r²SCAN is typically 0 to 15% below the measured edge of absorption, by our tests."], "caution": "Some of these results are doubtful; see the notes after them.", "structure": {"cell": {"a": 8.405}, "sites": [["Ba", "8c", 0.25, 0.25, 0.25], ["Ca", "4a", 0, 0, 0], ["W", "4b", 0.5, 0.5, 0.5], ["O", "24e", 0.2711, 0, 0]], "relaxed_in": "r²SCAN", "starting_structure": "a calculated one from the Materials Project"}, "values": {"conductivity_W_per_m_K": null}, "ground_state": {"method": "r²SCAN", "program": "our DFT code", "energy_above_hull_meV_per_atom": 0, "magnetic_order": "none"}, "notes_on_the_results": {"notes": ["No conductivity was calculated, since the Boltzmann equation needs every phonon to be real.", "There are imaginary modes at 3 of the 6 wavevectors that were calculated. The lowest calculated mode is 76i cm⁻¹ at Γ. It has 100% of its kinetic energy on O. O moves furthest. So the crystal would distort at 0 K, unless zero-point motion prevents it. Heat can make such a structure stable, which harmonic phonons can't show."]}, "run_times": {"this_property": ["Our DFT code, r²SCAN single point, 5 runs (10 atoms, 128 k-points): 7 to 20 s each on 4 vCPUs (AMD EPYC), summing to 87 s.", "Our DFT code, r²SCAN single point, 20 runs: from 11 s (20 atoms, 64 k-points) to 32 s (40 atoms, 32 k-points) on 16 vCPUs (AMD EPYC), summing to 7.6 min.", "Our DFT code, r²SCAN DFPT permittivity and Born charges with their ground state (10 atoms, 4×4×4 k-mesh, further k-points of its own for the field's response): 13 s on 4 vCPUs (AMD EPYC).", "phonopy, phonon spectrum and thermal properties from given force constants (10 atoms): 2 s on 4 vCPUs (AMD EPYC).", "phonopy, phonon density of states from given force constants (10 atoms): 2 s on 4 vCPUs (AMD EPYC).", "Together these used 2.1 vCPU-hours."]}}